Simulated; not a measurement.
{"formula": "TlSrO2Br", "space_group": "P2_1/m", "property": "relaxed structure and formation energy", "method": {"name": "r²SCAN+rVV10", "program": "our DFT code"}, "notes": ["A learned potential took the relaxation's first steps, and DFT finished it. No distortion of lower symmetry was looked for, except any that an order of spins or orbitals brings, so the crystal may be unstable against one.", "The values with spin–orbit coupling rest on a further run, with no atom moved. All the others leave it out. In our tests on six compounds, our DFT code and VASP differed by 0.01 eV per atom on average in the coupling's effect on the formation energy.", "The hull is built from a list of measured and predicted phases of these elements, in the same method. Most of those were relaxed by a learned potential and then loosely by DFT, which in a few left the potential's cell as it was.", "Without spin–orbit coupling, which lowers free atoms of Tl, Pb, Bi and Po, the cohesive energy is too high.", "A label such as O1 counts that element's sites, in the structure's order.", "Our list of phases has no other structure of this formula, so none was compared.", "The gap in r²SCAN+rVV10 is typically 20 to 30% too narrow, by our tests."], "values": {"formation_energy_eV_per_atom": -1.746, "energy_above_hull_meV_per_atom": 75, "cohesive_energy_eV_per_atom": 4.04, "band_gap_eV": 2.28, "gap_is_direct": false, "least_direct_gap_eV": 2.67, "density_g_per_cm3": 5.53, "volume_Å3_per_atom": 24.27, "magnetic_order": "none", "formation_energy_with_spin_orbit_eV_per_atom": -1.732, "band_gap_with_spin_orbit_eV": 2.28, "least_direct_gap_with_spin_orbit_eV": 2.67, "dimensions_of_bonding": 3, "is_polar": false, "nearest_neighbours_Å": {"Tl–O": 2.03, "Sr–O": 2.45, "Tl–Br": 2.91}, "neighbours": {"Tl": "4 O (1 at 2.03, 1 at 2.06 and 2 at 2.39 Å, the nearest two 167° apart) and 1 Br at 2.91 Å", "Sr": "4 O (1 at 2.45, 2 at 2.49 and 1 at 2.54 Å) and 3 Br (2 at 3.22 and 1 at 3.27 Å)", "Br": "1 Tl at 2.91 Å and 3 Sr (2 at 3.22 and 1 at 3.27 Å)", "O1": "3 Tl (1 at 2.06 and 2 at 2.39 Å) and 1 Sr at 2.54 Å", "O2": "1 Tl at 2.03 Å and 3 Sr (1 at 2.45 and 2 at 2.49 Å)"}, "shortest_distances_of_other_pairs_Å": {"Tl–Tl": 3.28, "Tl–Sr": 3.53, "Sr–Sr": 3.93}, "lowest_mixture_of_other_formulas": [{"formula": "Tl2SrO4", "space_group": "Pnma", "share_of_atoms": 0.467, "formation_energy_eV_per_atom": -1.56, "structure_is_from": "the Materials Project"}, {"formula": "Sr4OBr6", "space_group": "P6_3mc", "share_of_atoms": 0.367, "formation_energy_eV_per_atom": -2.597, "structure_is_from": "the Materials Project"}, {"formula": "Tl2O3", "space_group": "Ia-3", "share_of_atoms": 0.167, "formation_energy_eV_per_atom": -0.844, "structure_is_from": "the Materials Project"}], "energy_above_that_mixture_meV_per_atom": 75}, "structure": {"cell": {"a": 6.817, "b": 4.354, "c": 8.191, "beta": 93.41}, "sites": [["Tl", "2e", 0.0565, 0.25, 0.1452], ["Sr", "2e", 0.2089, 0.25, 0.6097], ["Br", "2e", 0.4603, 0.25, 0.2826], ["O", "2e", 0.0826, 0.25, 0.8958], ["O", "2e", 0.966, 0.25, 0.377]], "relaxed_in": "r²SCAN+rVV10", "before_relaxation": {"source": "a calculated one from the Alexandria database", "space_group": "P2_1/m", "cell": {"a": 6.977, "b": 4.435, "c": 8.333, "beta": 95.01}, "sites": [["Tl", "2e", 0.0591, 0.25, 0.1462], ["Sr", "2e", 0.2045, 0.25, 0.6134], ["Br", "2e", 0.456, 0.25, 0.2904], ["O", "2e", 0.0745, 0.25, 0.8952], ["O", "2e", 0.965, 0.25, 0.3754]]}}, "notes_on_the_results": {"notes": ["Through its 1 Br and 4 O, Tl shares edges with 2 Tl and 3 Sr, and corners with 2 Tl (Tl–O–Tl 131°) and 3 Sr. Through its 3 Br and 4 O, Sr shares edges with 3 Tl and 6 Sr, and corners with 3 Tl.", "The formation energy is relative to hcp Tl, fcc Sr (ferromagnetic in r²SCAN+rVV10, unlike the real metal; the moments lower that metal by about 8 meV per Sr atom), solid Br₂ and O₂ molecules.", "No moments survive from a start with parallel spins.", "The band gap is indirect, from a point near k = (0, 0.45, 0) to Γ. The least direct gap lies at Γ. Here k is in the reciprocal axes of the conventional cell."], "on_the_method": {"known_error": "On compounds with a large volume per atom in our tests, it missed measured formation enthalpies by 0.06 eV per atom and volumes by 1.7% on average. Its competing phases and elements may have used any of our builds. Put on one zero, their energies agreed within 0.13 meV per atom in nine of ten, but about one magnetic run in fifty ended in another state."}}, "run_times": {"relaxation_and_ground_state": ["The learned potential PET-MAD, first guess at the structure, which DFT may not use (10 atoms): 13 s on 4 vCPUs (Intel Xeon).", "Our DFT code, r²SCAN+rVV10 single point, 2 runs (10 atoms): 11 s (32 k-points) and 15 s (50 k-points, spin-polarised) on 4 vCPUs (Intel Xeon).", "Our DFT code, r²SCAN+rVV10 single point (10 atoms, 168 k-points): 5 s on 16 vCPUs (AMD EPYC).", "Our DFT code, r²SCAN+rVV10 relaxation (10 atoms, 50 k-points, 7 steps): 5 s on 16 vCPUs (AMD EPYC).", "Our DFT code, r²SCAN+rVV10 single point with band energies (10 atoms, 48 k-points, bands at 101 k-points): 5 s on 16 vCPUs (AMD EPYC).", "Our DFT code, r²SCAN+rVV10 single point with band energies (10 atoms, 48 k-points, bands at 29 k-points): 18 s on 4 vCPUs (Intel Xeon).", "Our DFT code, r²SCAN+rVV10+SOC single point with band energies (10 atoms, 32 k-points, bands at 15 k-points): 11 s on 16 vCPUs (Intel Xeon).", "Together these used 11 vCPU-minutes."]}}